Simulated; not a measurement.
{"formula": "Sr2TiO3F2", "space_group": "P4/nmm", "property": "point defect", "of": {"defect": "Cl on O's site", "site": ["O", "2c", 0.25, 0.25, 0.8484]}, "method": {"name": "r²SCAN supercell at one k-point, searched from several starting structures in PBEsol, corrected for its size, and set against HSE06's band edges", "program": "VASP 6.6.1, with our DFT code for the band edges and the permittivity, and pydefect 0.10.1 for the correction"}, "notes": ["Only the nearest neighbours are listed, so longer bonds may be left out.", "The remaining notes are on the crystal's structure and ground state.", "The gap in r²SCAN is typically 20 to 30% too narrow, by our tests."], "caution": "Some of these results are doubtful; see the notes after them.", "structure": {"origin_choice": 2, "cell": {"a": 3.778, "c": 15.694}, "sites": [["Sr", "2c", 0.25, 0.25, 0.0967], ["Sr", "2c", 0.25, 0.25, 0.3966], ["Ti", "2c", 0.25, 0.25, 0.7372], ["O", "2c", 0.25, 0.25, 0.8484], ["O", "4f", 0.75, 0.25, 0.2948], ["F", "2a", 0.75, 0.25, 0], ["F", "2c", 0.25, 0.25, 0.5566]], "relaxed_in": "r²SCAN", "starting_structure": "a calculated one from the Materials Cloud three-dimensional crystals database, as copied in the data set Massive Atomic Diversity"}, "values": {"stable_charges": null, "transition_levels": null, "formation_energy_with_fermi_level_at_valence_band_top_eV": null, "formation_energy_with_fermi_level_in_mid_gap_eV": null}, "ground_state": {"method": "r²SCAN", "program": "our DFT code", "energy_above_hull_meV_per_atom": 75, "magnetic_order": "none"}, "notes_on_the_results": {"notes": ["Charges from +1 to −1 were calculated, in a supercell of 128 atoms whose images lie 10.7 Å apart. There, at one mean-value k-point, away from Γ, VASP relaxed ten defect structures with PBEsol, and then, with r²SCAN, the best at each charge that the defect held. A relaxation stops, often at its first step in the second functional, once it is predicted to gain under 4 meV more in the first or 8 meV in the second, and that gain is counted. One that runs out of steps may have up to 50 meV left. The size correction (after Kumagai and Oba) uses a static permittivity of 10 to 22 by axis. Of two sites it is on the one that is lowest at a charge of +1, by 0.43 eV in PBEsol. Its other charges were started only there, and on another site its levels may differ.", "The band edges are HSE06's, by our DFT code, 4.0 eV apart. Aligned by the mean electrostatic potential, HSE06's valence-band top lies 0.73 eV below r²SCAN's, and its conduction-band bottom 0.52 eV above r²SCAN's, whose gap is 2.70 eV with the supercell's settings. Unless it is said below, a deep level stays put while those edges move, so its depth changes by that edge's shift.", "The defect's levels aren't settled, since at a charge of −1 a run didn't finish or didn't settle.", "The study goes on without counting those runs of the defect, so none of the numbers below is settled. As the Fermi level rises through the gap, the defect's charge goes from +1 to 0. (+1/0) lies 2.71 eV above the valence-band top and 1.25 eV below the conduction-band bottom: its electron traps itself on a single Ti (one with 1 Cl, 1 F and 4 O neighbours). That comes from the closed shell's own orbital, counted from the band edge, which avoids the self-interaction that spreads such a carrier. This level moves with that edge, so HSE06's shift is no part of its depth. A missing state could only deepen the donor level.", "At a charge of +1, it has 1 Ti at 2.33 Å and 4 Sr at 2.94 Å, where O had 1 Ti at 1.75 Å and 4 Sr at 2.81 Å. At a charge of 0 the defect has the trapped electron. 86% of its orbital is on one Ti. The Ti's 4 bonds to O, of 1.90 Å, lengthen by between 0.02 and 0.12 Å, its bond to F, of 2.18 Å, lengthens by 0.05 Å, and its bond to Cl, of 2.33 Å, lengthens by 0.02 Å.", "Formation energy, not settled: 0.41 eV with the Fermi level in mid-gap (−1.57 eV at the valence-band top and 1.14 eV at the conduction-band bottom), under the conditions of growth that favour the defect most, with chemical potentials, counted from the elements at 0 K, of −3.29 eV for Cl and −4.65 eV for O, in equilibrium with solid SrF₂ from the Materials Project, solid SrTiO₃ from the Materials Project, solid TiO from the Materials Project and solid SrClF from the Materials Project. Where the energy is below zero, the defect would form until it had moved the Fermi level. These energies put the crystal 75 meV per atom above its competing phases of other formulas, so it is taken as level with them, which narrows the chemical potentials' range or fixes them.", "At a charge of 0 the defect can capture a hole from the valence-band top, which frees 2.71 eV. Its luminescence isn't settled, since its levels aren't, so these numbers are only for information. The atoms then move, by 1.7 amu^½ Å in mass-weighted distance, and give 1.02 eV to phonons, so the emission peaks at 1.69 eV. Of that relaxation, 0.36 eV is the correction for the cell's size, mostly for the ions' polarisation beyond it. The motion and its forces are only those within the cell. By the forces that set off that motion, the phonons' mean energy is 78 meV, and so the Huang–Rhys factor is 13. That makes the band 0.66 eV wide at half its height in the cold, and 0.70 eV at 300 K. The two states' parabolas cross 0.70 eV up, which is the classical barrier to capture without light. Any error in HSE06's gap passes into these energies.", "At a charge of −1 at least one starting structure didn't settle, or rearranged the whole cell, and is left out. At a charge of −1 the extra electrons spread widely from each of the search's usual starting structures that settled in PBEsol, whose conduction band lies too low. So three distorted starting structures were relaxed again at a k-point where that band lies 0.53 eV higher. None gave a settled structure with those electrons localised in the gap. A DX centre isn't ruled out."], "on_the_method": {"known_error": "Twenty donors' levels were 0.15 eV from measured ones on average, but the seven deeper than 0.1 eV were 0.4 off and the worst 1.4; formation energies were 0.5 eV off for Schottky and Frenkel pairs, nearly all in halides, and a like calculation of neutral oxygen vacancies was 0.8 eV off."}}, "run_times": {"this_property": ["Our DFT code, r²SCAN single point (16 atoms, 36 k-points): 7 s on 4 vCPUs (AMD EPYC).", "Our DFT code, HSE06 single point with band energies (16 atoms, 36 k-points, bands at 2 k-points): 45 s on 16 vCPUs (AMD EPYC).", "Our DFT code, r²SCAN single point with band energies (16 atoms, 98 k-points, bands at 4 k-points): 12 s on 4 vCPUs (AMD EPYC).", "Our DFT code, r²SCAN DFPT Γ-point phonons, permittivity and Born charges with their ground state (16 atoms, 36 k-points, further k-points of its own for the field's response): 26 s on 16 vCPUs (AMD EPYC).", "pydefect, finite-size charge corrections, 13 runs: 2 to 4 s each on 4 vCPUs, summing to 39 s.", "Its runs, timed or not, include those on the perfect crystal, and any on an element, but not those behind its hull of competing phases."]}}